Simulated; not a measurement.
{"formula": "RbMgUBr6", "space_group": "P-31c", "property": "refractive index and optical absorption", "method": {"name": "r²SCAN+U by independent particles, moved to HSE06's gap, without excitons, local fields, phonons or spin–orbit coupling", "program": "dft", "known_error": "We have no test on magnets, and in our tests on 54 other crystals with direct gaps over 1.2 eV, it missed the refractive index measured below the gap by 3% on average."}, "notes": ["In a magnet one shift for all transitions is crude, and those within an ion's own shell, which colour many such crystals, are missing. With uranium, spin–orbit coupling could lower the edge by anything from almost nothing to about 1.2 eV, and no value from this spectrum is corrected for that. If p, d or f levels of uranium form a band edge, spin–orbit coupling mixes them, which can brighten a weak or forbidden transition, though not one that parity forbids. r²SCAN+U misplaces the f levels of uranium, so the transitions from or to them are unreliable.", "Spin–orbit coupling, which is left out, splits a partly filled f shell, and may change the gap and this spectrum markedly.", "The onsets share the error of HSE06's gap. We have no test on such magnets, and in our tests on four magnetic dioxides of actinides HSE06 missed the measured gap by 0.3 eV on average.", "Coordinates of k are in the reciprocal axes of the conventional cell.", "The remaining notes are on the crystal's structure and ground state.", "The ground state's moments on uranium are the spins alone, without the orbital moments that spin–orbit coupling brings. The real moments on uranium, and their order, may be quite different, or they may vanish.", "In our tests on UO₂, CeO₂ and CeF₃, the gap in r²SCAN+U was about 1 to 3 eV too narrow (against the measured gaps in Chen and Kaltsoyannis, J. Phys. Chem. C 126, 11426, 2022; Lukens et al., Chemical Science, 2023; and Itoh et al., Journal of Luminescence, 2009).", "With spin–orbit coupling a gap in r²SCAN+U is usually too narrow, so it needn't be nearer the real one than the gap without.", "r²SCAN+U can choose the wrong magnetic order, or give one to a crystal that really has none."], "caution": "The crystal's structure or ground state is in some doubt; see the notes after the results.", "values": {"refractive_index_at_long_wavelengths": 1.74, "electronic_permittivity": 3.02, "refractive_index_at_589_nm": 1.79, "refractive_index_at_589_nm_by_polarisation": {"across c": 1.8, "along c": 1.76}, "birefringence_at_long_wavelengths": 0.031, "birefringence_at_589_nm": 0.04, "abbe_number": 17, "onset_of_direct_absorption_at_1_per_μm_eV": 3.03, "onset_above_band_gap_eV": 0.0, "onset_of_direct_absorption_at_10_per_μm_eV": 3.6, "direct_absorption_at_589_nm_per_μm": 0, "efficiency_of_an_ideal_solar_cell_0.5_μm_thick_by_direct_absorption_percent": 3.9}, "structure": {"cell": {"a": 7.306, "c": 14.964}, "sites": [["Rb", "2b", 0, 0, 0], ["Mg", "2c", "1/3", "2/3", 0.25], ["U", "2d", "2/3", "1/3", 0.25], ["Br", "12i", 0.024, 0.3812, 0.1434]], "relaxed_in": "r²SCAN+U (U = 1 eV on uranium)", "starting_structure": "a calculated one from the Alexandria database"}, "ground_state": {"method": "r²SCAN+U", "program": "dft", "energy_above_hull_meV_per_atom": 33, "magnetic_order": "ferromagnetic", "kind_of_order_is_decided_in_this_method": false}, "notes_on_the_results": {"notes": ["Every transition is moved up by 0.52 eV, which makes the least direct gap 3.03 eV, as in HSE06. That is also its band gap.", "The transition across r²SCAN+U's least direct gap, at a point near k = (0.33, 0.33, 0.11), is weak: its Kane energy 2|p|²/m is 0.15 eV, as a mean over polarisations (0.17 across c and 0.12 along c). Several states lie at each end, and the Kane energy is summed over those at one end. The first transition at that point whose mean Kane energy is 1 eV or more lies 2.87 eV higher.", "The polarisations' onsets lie close together: their spread, from where one reaches 1 per μm to where all do, is 0.01 eV.", "Up to 10 eV, the mean ε₂, smoothed by 0.1 eV, has peaks of 0.81 at 3.6 eV, 4.7 at 8.5 eV and 4.3 at 9.2 eV.", "Sunlight (AM1.5G) offers 1.7 mA/cm² above the band gap of 3.03 eV, of which a film 500 nm thick on a mirror, with no reflection at its front, absorbs 1.6. With only the radiative loss of a perfect absorber with that gap, a film's efficiency would be 3.9%.", "The remaining notes are on the crystal's structure and ground state.", "The magnetic order is undecided, since the lowest states are too close to rank with confidence. The spins lie 7.3 Å or more apart and hardly couple, so they would be paramagnetic at all but the lowest temperatures."]}, "run_times": {"this_property": ["HSE06 single point with band energies (18 atoms, 12 k-points, bands at 4 k-points, spin-polarised): 9.3 min on 16 vCPUs (Intel Xeon).", "HSE06 single point with band energies (18 atoms, 12 k-points, bands at 4 k-points, spin-polarised): 5.1 min on 32 vCPUs (Intel Xeon).", "PBEsol+U single point, 7 runs (18 atoms, 4 k-points, spin-polarised): 18 s to 3.3 min each on 4 vCPUs (Intel Xeon), summing to 15 min.", "PBEsol+U search for the lowest filling of the orbitals (18 atoms, 4 k-points, spin-polarised, light settings): 6.0 min on 4 vCPUs (Intel Xeon).", "r²SCAN+U single point with independent-particle optics, 2 runs (18 atoms, 75 k-points, spin-polarised): 64 s (1 k-point for the optics, 70 empty bands) and 12 min (140 empty bands, k·p interpolation between the k-points) on 16 vCPUs (Intel Xeon).", "Together these used 10 vCPU-hours."]}}